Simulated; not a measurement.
{"formula": "Sc3Hf", "space_group": "Pmm2", "property": "a calculation that gave no result", "of": {"calculation": "a calculation of field gradients", "settings": {"element": "Sc", "spin_orbit": false}}, "method": {"name": "a calculation of field gradients, for the crystal as relaxed in r²SCAN", "program": "dft"}, "notes": ["The remaining notes are on the crystal's structure and ground state.", "r²SCAN can give a metal moments that are too large, or that the real one lacks, and can choose the wrong order."], "caution": "The crystal's structure or ground state is in some doubt; see the notes after the results.", "structure": {"cell": {"a": 3.258, "b": 5.161, "c": 5.692}, "sites": [["Sc", "1a", 0, 0, 0], ["Sc", "1b", 0, 0.5, 0.3337], ["Sc", "1c", 0.5, 0, 0.511], ["Hf", "1d", 0.5, 0.5, 0.8377]], "relaxed_in": "r²SCAN", "starting_structure": "a calculated one from the Alexandria database"}, "ground_state": {"method": "r²SCAN", "program": "dft", "energy_above_hull_meV_per_atom": 44, "magnetic_order": "antiferromagnetic"}, "notes_on_the_results": {"notes": ["The electrons settled in another state when they were calculated again.", "The remaining notes are on the crystal's structure and ground state.", "Another structure of this formula, one from Alexandria in space group Imm2, lies 6 meV per atom below the crystal."]}, "run_times": {"this_calculation": ["r²SCAN single point with electric field gradients, 3 runs (8 atoms, spin-polarised): from 70 s (980 k-points) to 10 min (2,048 k-points) on 16 vCPUs, summing to 15 min."]}}